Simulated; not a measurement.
{"what": "The least recoil energy that knocks TiCl off a surface, as in sputtering and in the ion step of plasma atomic layer etching", "surface": "bare TiN(100), then modified (added Cl: 4 in the cell, or 5.6 per nm²)", "kick": "It's given to the group TiCl, led by its Ti, along the outward normal. All its atoms get the same velocity, whereas a real collision usually hits one. Of a recoil of the Ti alone, only 57% would be the motion of the group as a whole, so its threshold could be quite different.", "series": "Other records change the material, its ending, the modifier, its coverage, the kicked atoms or the angle.", "method": "Born–Oppenheimer molecular dynamics in plane-wave PAW DFT, with r²SCAN in VASP, a cutoff of 400 eV and no dipole correction. It has a shifted 2×2 mesh, Gaussian smearing of 0.2 eV, whose free energy it follows, and the PAW files Cl, N and Ti_pv.", "search": "The kicked atoms are given one common velocity, and the rest start still, at 0 K. Velocity Verlet moves them on VASP's forces, with no thermostat and a time step that keeps each move under about 0.1 Å. As bonds stretch, the electrons are solved again from spin-polarised starts, and a lower state is taken. A trial near the threshold then goes back to about where that state became the lower. The energy that it still gains is added to the outward motion of the kicked atoms and their ligands. A trial ends once the leading atom has turned back, or has come clear, with whatever it carries, by 2.5 Å more than the covalent radii's sum and at least 4 Å, or by 0.8 Å less once it's over the whole slab and pulled by under 0.2 eV/Å. One that does neither in 1.6 ps or 700 steps, or that nears the slab's next image, counts as not leaving. One that is clear counts as leaving if it has energy to spare. That is its kinetic energy along the normal, less the binding that remains and the numerical drift of the total energy, of which a hot molecule, or one with atoms that weren't kicked, is charged only its rise's share. The binding comes from the slab and the fragment calculated apart, each neutral and as it stands. Kicks are tried until one that takes it off and one that doesn't lie within 6%. That assumes that a stronger kick never does less, which can fail where the atom runs into others or can take them with it. Where that seemed likely, a weaker kick was tried too.", "limits": "This is one site and one direction, and counts only the first flight. What leaves is taken to be neutral, and the electrons stay in their lowest state that was found. Their total spin is free to change, which a real flight may be too quick for, and would then cost more. There are no vibrations, which would spread the threshold, and no spin–orbit coupling, which would lower it for a heavy open-shell atom. It isn't the ion energy at which sputtering begins, since an ion passes on only part of its energy, and that has to be turned outwards.", "check_against_measurements": "Three thresholds in r²SCAN were checked against electron-beam damage. A threshold's largest part is the energy to free an atom, which was checked by 24 elements' cohesive energies, without zero-point or spin–orbit terms. In r²SCAN those are a mean of 0.36 eV (6%) off, and the differences between elements 0.51 eV (25%), of which 94% have the right sign. The three thresholds meet the marks that were set beforehand, and those differences miss theirs, of 20%. Neither check has a surface of this sort, so it's unchecked.", "slab": "Ti₃₂Cl₄N₃₂, over 71 Å². The slab was cut from the bulk crystal, with 4 atomic layers. The lowest 2 are held at the bulk's places. The modified layer is the lowest, in r²SCAN+rVV10 in our DFT code, of those that learned potentials proposed after 6,511 trial structures. A plasma leaves a layer that is less ordered, and often thicker. Its lattice is r²SCAN+rVV10's, from our DFT code. Its free atoms were relaxed in r²SCAN in VASP, to a largest force of 0.04 eV/Å.", "threshold_in_r²SCAN": {"eV": 8.23, "between_eV": [7.862, 8.294], "found": "where the spare energy vanishes, by interpolation", "the_Ti_leaves_just_above_it_as": "TiCl", "ratio_to_the_frozen_removal_energy": 1.02}, "the_kicked_atoms": {"about": "In r²SCAN, before the kick. Bonds are judged by distance, up to 1.25 times the covalent radii's sum, but none is counted between a compound's cations, and only one for an H on a non-metal. Bader's charges scatter by about 0.1 e between like atoms.", "kicked_mass_Da": 83.3, "depth_of_the_Ti_under_the_highest_atom_Å": 2.25, "bonds_to_the_rest_Å": {"Ti–N": [2.12, 2.12, 2.12, 2.12, 2.31]}, "bonds_within_the_group_Å": {"Ti–Cl": [2.25]}, "Bader_charges_e": {"the_kicked_Ti": 1.93, "the_whole_group": 1.36, "mean_of_the_atoms_that_hold_it": {"N": -1.67}}}, "frozen_removal_energy": {"about": "The energy to take the kicked atoms far away with every atom frozen, theirs and the slab's, as single points on the r²SCAN structure. The slab and the free atoms are each neutral, and each the lowest that a few starting spins led to. The other methods start from r²SCAN's electronic states, and only rVV10 has long-range dispersion. Nothing relaxes, so it's more than a desorption energy.", "eV": {"r²SCAN": 8.04, "r²SCAN+rVV10": 8.49, "PBEsol": 9.08, "RPBE": 7.19}, "the_methods": "agree that it costs energy", "spread_eV": 1.88, "spread_%_of_r²SCAN's": 23.4, "moments_in_r²SCAN_μB": {"free TiCl": 3, "the slab that is left": 0.0}}, "trials_in_r²SCAN": [{"kick_eV": 7.862, "outcome": "TiCl comes clear, but would fall back", "after_fs": 251, "steps_calculated": 95, "highest_rise_of_the_group's_centre_Å": 3.81, "kinetic_energy_along_the_normal_eV": 0.11, "binding_that_remains_eV": 0.43, "spare_eV": -0.3, "gained_by_changes_of_spin_state_eV": 0.02, "drift_of_the_total_energy_%_of_the_kick": -0.2}, {"kick_eV": 8.294, "outcome": "TiCl leaves", "after_fs": 174, "steps_calculated": 68, "highest_rise_of_the_group's_centre_Å": 3.72, "kinetic_energy_along_the_normal_eV": 0.58, "binding_that_remains_eV": 0.57, "spare_eV": 0.05, "gained_by_changes_of_spin_state_eV": 0.03, "drift_of_the_total_energy_%_of_the_kick": -0.5}, {"kick_eV": 8.789, "outcome": "TiCl leaves", "after_fs": 156, "steps_calculated": 62, "highest_rise_of_the_group's_centre_Å": 3.81, "kinetic_energy_along_the_normal_eV": 0.99, "binding_that_remains_eV": 0.49, "spare_eV": 0.64, "gained_by_changes_of_spin_state_eV": 0.02, "drift_of_the_total_energy_%_of_the_kick": -1.6}, {"kick_eV": 11.55, "outcome": "TiCl leaves", "after_fs": 114, "steps_calculated": 50, "highest_rise_of_the_group's_centre_Å": 4.12, "kinetic_energy_along_the_normal_eV": 3.59, "binding_that_remains_eV": 0.52, "spare_eV": 3.19, "gained_by_changes_of_spin_state_eV": 0.15, "drift_of_the_total_energy_%_of_the_kick": -1.1}], "the_slowest_flight_that_left": {"about": "In r²SCAN, after the kick of 8.294 eV. The rise, the kinetic energy and the pull are along the normal, for the centre of mass of the kicked atoms with any ligands that hung on them, less any that have broken away. Their moment is that within the PAW spheres, which hold only part of it.", "columns": ["fs", "rise_Å", "kinetic_energy_eV", "the_cell's_potential_energy_eV", "pull_back_eV_per_Å", "moment_μB"], "rows": [[13.46, 0.58, 7.36, 0.85, 3.03, 0.0], [24.62, 1.01, 5.77, 2.22, 4.24, 0.68], [39.5, 1.5, 3.68, 4.23, 3.78, 1.24], [59.07, 2.0, 2.16, 5.21, 2.35, 1.63], [87.14, 2.55, 1.28, 6.28, 1.31, 1.81], [118.01, 3.02, 0.8, 6.75, 0.71, 1.8], [157.31, 3.52, 0.63, 7.14, 0.19, 2.0]], "hardest_pull_eV_per_Å": 4.44, "at_a_rise_of_Å": 1.26, "as_TiCl_comes_clear": {"angle_from_the_normal_deg": 3, "kinetic_energy_of_its_sideways_motion_eV": 0.0, "kinetic_energy_of_its_rotation_and_vibration_eV": 0.14, "kinetic_energy_of_the_slab_eV": 0.5, "largest_move_of_an_atom_of_the_slab_Å": 0.33}}, "tests_of_the_method": {"The frozen removal energy in r²SCAN on a shifted 4×4 mesh": {"eV": 8.07, "difference_eV": 0.03, "difference_%": 0.4}}, "structure": {"about": "In Å, with atoms counted from 0.", "cell": [[8.449, 0.0, 0.0], [0.0, 8.449, 0.0], [0.0, 0.0, 22.8]], "symbols": ["Ti", "Ti", "Ti", "Ti", "Ti", "Ti", "Ti", "Ti", "N", "N", "N", "N", "N", "N", "N", "N", "Ti", "Ti", "Ti", "Ti", "Ti", "Ti", "Ti", "Ti", "N", "N", "N", "N", "N", "N", "N", "N", "Ti", "Ti", "Ti", "Ti", "Ti", "Ti", "Ti", "Ti", "N", "N", "N", "N", "N", "N", "N", "N", "Ti", "Ti", "Ti", "Ti", "Ti", "Ti", "Ti", "Ti", "N", "N", "N", "N", "N", "N", "N", "N", "Cl", "Cl", "Cl", "Cl"], "positions": [[2.112, 4.224, 2.0], [4.224, 6.336, 2.0], [2.112, 0.0, 2.0], [4.224, 2.112, 2.0], [6.336, 4.224, 2.0], [0.0, 6.336, 2.0], [6.336, 0.0, 2.0], [0.0, 2.112, 2.0], [4.224, 4.224, 2.0], [6.336, 6.336, 2.0], [4.224, 0.0, 2.0], [6.336, 2.112, 2.0], [0.0, 4.224, 2.0], [2.112, 6.336, 2.0], [0.0, 0.0, 2.0], [2.112, 2.112, 2.0], [4.224, 4.224, 4.112], [6.336, 6.336, 4.112], [4.224, 0.0, 4.112], [6.336, 2.112, 4.112], [0.0, 4.224, 4.112], [2.112, 6.336, 4.112], [0.0, 0.0, 4.112], [2.112, 2.112, 4.112], [6.336, 4.224, 4.112], [0.0, 6.336, 4.112], [6.336, 0.0, 4.112], [0.0, 2.112, 4.112], [2.112, 4.224, 4.112], [4.224, 6.336, 4.112], [2.112, 0.0, 4.112], [4.224, 2.112, 4.112], [6.337, 4.224, 6.298], [0.0, 6.337, 6.298], [6.337, 0.0, 6.298], [0.0, 2.112, 6.298], [2.112, 4.224, 6.298], [4.224, 6.337, 6.298], [2.112, 0.0, 6.298], [4.224, 2.112, 6.298], [0.0, 4.224, 6.292], [2.112, 6.337, 6.259], [0.0, 0.0, 6.292], [2.112, 2.112, 6.259], [4.224, 4.224, 6.292], [6.337, 6.337, 6.259], [4.224, 0.0, 6.292], [6.337, 2.112, 6.259], [0.0, 4.225, 8.604], [2.113, 6.337, 8.307], [0.0, 0.0, 8.604], [2.112, 2.112, 8.307], [4.224, 4.224, 8.604], [6.336, 6.336, 8.307], [4.225, 0.001, 8.604], [6.337, 2.113, 8.307], [2.112, 4.224, 8.375], [4.224, 6.337, 8.374], [2.112, 0.0, 8.374], [4.224, 2.112, 8.375], [6.337, 4.224, 8.374], [0.0, 6.337, 8.375], [6.337, 0.0, 8.375], [0.0, 2.112, 8.374], [4.225, 4.225, 10.85], [4.224, 8.449, 10.85], [0.0, 4.224, 10.85], [0.0, 0.0, 10.85]], "held_atoms": [0, 1, 2, 3, 4, 5, 6, 7, 8, 9, 10, 11, 12, 13, 14, 15, 16, 17, 18, 19, 20, 21, 22, 23, 24, 25, 26, 27, 28, 29, 30, 31], "kicked_atoms": [48, 66], "direction_of_the_kick": [0, 0, 1], "moves_of_over_0.2_Å_by_the_end_of_the_trial_at_8.294_eV": {"Ti 48": [0.03, -0.02, 3.71], "Ti 50": [0.0, 0.0, 0.33], "Ti 52": [0.0, 0.0, 0.33], "Cl 64": [-0.01, 0.0, 0.33], "Cl 66": [0.0, 0.01, 3.72], "Cl 67": [0.0, 0.0, 0.32]}}, "run_times": ["r²SCAN relaxation in VASP (68 atoms): 3,320 s on 32 vCPUs (AMD EPYC).", "single point in VASP (r²SCAN), 8 runs (66 to 68 atoms): 569 to 2,473 s each on 32 vCPUs (AMD EPYC, Intel Xeon).", "single points of a free atom or molecule in VASP, in several spin states (r²SCAN), 5 runs (2 atoms): 206 to 503 s each on 16 vCPUs (AMD EPYC, Intel Xeon).", "a leg of a r²SCAN trajectory in VASP, 12 runs (68 atoms): 1,379 to 5,253 s each on 32 vCPUs (AMD EPYC, Intel Xeon).", "single points in VASP (r²SCAN, r²SCAN+rVV10, PBEsol, RPBE), 2 runs (66 to 68 atoms): 633 to 1,071 s each on 32 vCPUs (AMD EPYC).", "single points of a free atom or molecule in VASP, in several spin states (r²SCAN, r²SCAN+rVV10, PBEsol, RPBE) (2 atoms): 520 s on 16 vCPUs (AMD EPYC).", "r²SCAN single point in VASP, with Bader's charges by critic2 (68 atoms): 1,631 s on 32 vCPUs (AMD EPYC)."]}